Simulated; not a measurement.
{"formula": "Eu2H3Br", "space_group": "P-3m1", "property": "band gap and magnetic moments under pressure", "method": {"name": "r²SCAN, from cells of slightly less and more volume with the shape and atoms relaxed, at 0 K", "program": "dft", "known_error": "In our tests of r²SCAN on nine mostly stiff crystals without moments, the gap's dE/d ln V was on average 1.0 eV from the measured one and its dE/dP 7 meV per GPa, though a soft crystal's error per GPa can be many times that, and those tests say nothing of a magnet's slopes."}, "notes": ["The remaining notes are on the crystal's structure and ground state.", "r²SCAN can make the volume of a compound of divalent Eu 5% too small.", "r²SCAN puts europium's filled 4f states too high, so the real gap may be much wider than r²SCAN's.", "r²SCAN can choose the wrong magnetic order, or give one to a crystal that really has none."], "caution": "Some of these results are doubtful; see the notes after them.", "values": {"gap_slope_with_pressure_meV_per_GPa": -11.2, "gap_slope_with_log_volume_eV": 0.47, "least_direct_gap_slope_with_log_volume_eV": 2.67, "log_moment_slope_with_log_volume": 0.0, "hydrostatic_bulk_modulus_GPa": 41.5}, "structure": {"cell": {"a": 4.06, "c": 7.079}, "sites": [["Eu", "2d", "1/3", "2/3", 0.1902], ["H", "1a", 0, 0, 0], ["H", "2d", "1/3", "2/3", 0.8522], ["Br", "1b", 0, 0, 0.5]], "relaxed_in": "r²SCAN", "starting_structure": "a calculated one from the Materials Project"}, "ground_state": {"method": "r²SCAN", "program": "dft", "energy_above_hull_meV_per_atom": 0, "band_gap_eV": 0.32, "magnetic_order": "ferromagnetic", "kind_of_order_is_decided_in_this_method": false}, "notes_on_the_results": {"notes": ["With 1% less and more volume (steps of 0.01 in ln V), and the shape and atoms relaxed, in the same magnetic order, the pressure changes by +0.42 and −0.41 GPa, which is a bulk modulus of 41.5 GPa. Each 1% of volume changes a by 0.30% and c by 0.39%.", "The r²SCAN gap changes by −5 meV when squeezed and by +5 meV when stretched, so dE/d ln V is 0.47 eV and dE/dP is −11.2 meV per GPa.", "The least direct gap changes by −27 meV when squeezed and by +27 meV when stretched, so its dE/d ln V is 2.67 eV and its dE/dP is −64.4 meV per GPa.", "The integral of the spin density's size, which is 2.37 μB per atom, changes by 0.00% when squeezed and by 0.00% when stretched, so d ln m/d ln V is 0.00. The net moment doesn't change.", "A slope of under 1 eV in the volume is within the method's error, so even its sign is unsure.", "The remaining notes are on the crystal's structure and ground state.", "The magnetic order is undecided, since the lowest states are too close to rank with confidence.", "The gap depends on the order: in r²SCAN and on the same k-points, another state, with opposed spins and no net moment, has a gap that is 0.27 eV wider."]}, "run_times": {"this_property": ["r²SCAN relaxation in a fixed cell, 5 runs (6 atoms, 450 k-points, spin-polarised): from 8 s (1 step) to 11 s (3 steps) on 16 vCPUs (AMD EPYC), summing to 47 s.", "r²SCAN single point with band energies, 3 runs (6 atoms, 450 k-points, bands at 49 k-points, spin-polarised): 12 to 14 s each on 4 vCPUs (AMD EPYC), summing to 39 s.", "Together these used 15 vCPU-minutes."]}}